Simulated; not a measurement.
{"formula": "Tb5S7", "space_group": "C2/m", "property": "relaxed structure and formation energy", "method": {"name": "r²SCAN", "program": "our DFT code", "known_error": "On compounds of trivalent lanthanides with 4f in the core in our tests, it missed measured volumes by 1.5% and five formation enthalpies by 0.1 eV per atom on average. Its competing phases and elements may have used one too. Put on one zero, their energies agreed within 0.13 meV per atom in nine of ten, but about one magnetic run in fifty ended in another state."}, "notes": ["A learned potential took the relaxation's first steps, and DFT finished it. No distortion of lower symmetry was looked for, except any that an order of spins or orbitals brings, so the crystal may be unstable against one.", "The hull is built from a list of measured and predicted phases of these elements, in the same method. Most of those were relaxed by a learned potential and then loosely by DFT, which in a few left the potential's cell as it was.", "The states at the Fermi level are averaged over about 0.1 eV.", "A label such as Tb1 counts that element's sites, in the structure's order.", "Tb is calculated as trivalent, with its 4f electrons held in the core, so their moment and levels are left out. Its PAW file is pslibrary's, regenerated with an added f projector that was set by agreement with VASP."], "values": {"formation_energy_eV_per_atom": -2.398, "energy_above_hull_meV_per_atom": 0, "band_gap_eV": 0.0, "states_at_fermi_level_per_eV_per_atom": 0.11, "unenhanced_sommerfeld_coefficient_mJ_per_K2_per_mol_of_atoms": 0.26, "density_g_per_cm3": 6.1, "volume_Å3_per_atom": 23.1, "magnetic_order_without_4f_moments": "none", "dimensions_of_bonding": 3, "is_polar": false, "nearest_neighbours_Å": {"Tb–S": 2.69}, "neighbours": {"Tb1 and Tb2": "6 S at 2.69 to 2.83 Å [TbS₆ octahedron, angles 84 to 96°]", "Tb3": "7 S at 2.75 to 2.96 Å [1 more S at 3.88 Å]", "S1": "4 Tb at 2.69 Å", "S2": "4 Tb (1 at 2.69, 1 at 2.70 and 2 at 2.75 Å)", "S3": "5 Tb (2 at 2.78, 1 at 2.83 and 2 at 2.94 Å)", "S4": "5 Tb (2 at 2.76, 2 at 2.83 and 1 at 2.96 Å)"}, "shortest_distances_of_other_pairs_Å": {"Tb–Tb": 3.79}, "lowest_mixture_of_other_formulas": [{"formula": "Tb2S3", "space_group": "Pnma", "share_of_atoms": 0.694, "formation_energy_eV_per_atom": -2.403, "structure_is_from": "the Materials Project"}, {"formula": "Tb5S6", "space_group": "C2/m", "share_of_atoms": 0.306, "formation_energy_eV_per_atom": -2.377, "structure_is_from": "OQMD"}], "energy_above_that_mixture_meV_per_atom": -3}, "structure": {"cell": {"a": 12.893, "b": 3.821, "c": 11.633, "beta": 104.68}, "sites": [["Tb", "2a", 0, 0, 0], ["Tb", "4i", 0.1118, 0, 0.4213], ["Tb", "4i", 0.3003, 0, 0.1882], ["S", "2d", 0, 0.5, 0.5], ["S", "4i", 0.0417, 0, 0.785], ["S", "4i", 0.2592, 0, 0.6475], ["S", "4i", 0.3409, 0, 0.9488]], "relaxed_in": "r²SCAN", "before_relaxation": {"source": "a calculated one from the Materials Project", "space_group": "C2/m", "cell": {"a": 12.886, "b": 3.818, "c": 11.628, "beta": 104.72}, "sites": [["Tb", "2a", 0, 0, 0], ["Tb", "4i", 0.1117, 0, 0.4213], ["Tb", "4i", 0.3005, 0, 0.1884], ["S", "2d", 0, 0.5, 0.5], ["S", "4i", 0.0414, 0, 0.7849], ["S", "4i", 0.2593, 0, 0.6475], ["S", "4i", 0.3409, 0, 0.9488]]}}, "notes_on_the_results": {"notes": ["The formation energy is relative to hcp Tb (with weak ferromagnetic 5d moments in r²SCAN; another order or stacking of that metal may lie slightly lower) and orthorhombic S₈.", "No other structure of this formula was found to lie lower.", "The relaxed crystal is itself among the listed phases, one from the Materials Project, and the Materials Project or the COD lists a sample in its space group.", "Formation energies here have false steps from one lanthanide to the next. The energy above the hull mostly cancels these steps. These calculations overstate the lanthanides' contraction. In our r²SCAN tests against measured cells, insulators' volumes were typically 2% too large with Pr or Nd and 1 to 2% too small with Dy to Tm, against 0.5% too large with Y, La or Lu.", "No lower state came from starting with parallel spins.", "In r²SCAN the crystal came out without moments, but a metal with much Tb can have a lower state with weak 5d moments, as the element has. Its formation energy, and any height above the hull, would then be slightly too high."]}, "run_times": {"relaxation_and_ground_state": ["Our DFT code, r²SCAN single point, 2 runs (12 atoms): 11 s (120 k-points, light settings) and 14 s (36 k-points, spin-polarised) on 4 vCPUs (AMD EPYC).", "Our DFT code, r²SCAN single point, 3 runs (12 atoms): from 4 s (120 k-points, spin-polarised, light settings) to 9 s (400 k-points) on 16 vCPUs (AMD EPYC), summing to 20 s.", "Our DFT code, r²SCAN relaxation (12 atoms, 150 k-points, 5 steps): 10 s on 16 vCPUs (AMD EPYC).", "Our DFT code, r²SCAN single point with band energies (12 atoms, 160 k-points, bands at 236 k-points): 16 s on 16 vCPUs (AMD EPYC).", "Together these used 14 vCPU-minutes."]}}